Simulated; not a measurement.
{"formula": "LiNiO2", "space_group": "P2_1/c", "property": "relaxed structure and formation energy", "method": {"name": "r²SCAN+U (U = 2.4 eV on Ni)", "program": "dft", "known_error": "On oxides and halides with a U in our tests, it missed measured formation enthalpies by 0.03 eV per atom and volumes by 1% on average. Its competing phases and elements may have used any of our builds. Put on one zero, their energies agreed within 0.13 meV per atom in nine of ten, but about one magnetic run in fifty ended in another state."}, "notes": ["A learned potential took the relaxation's first steps, and DFT finished it. No distortion of lower symmetry was looked for, except any that an order of spins or orbitals brings, so the crystal may be unstable against one.", "The hull is built from a list of measured and predicted phases of these elements, in the same method. Most of those were relaxed by a learned potential and then loosely by DFT, which in a few left the potential's cell as it was.", "The energies of the metals with a U, and of O₂, F₂ and Cl₂, each have a shift that is fitted to measured formation enthalpies.", "The formation energy is relative to bcc Li, Ni's fitted energy and O₂'s fitted energy.", "Its gap is called direct or indirect in the zone of the magnetic cell, which is twice as large as the crystal's primitive cell and folds its bands.", "In our tests on oxides, the gap in r²SCAN with a U missed measured ones by 0.5 eV on average, and was about as often too wide as too narrow.", "r²SCAN+U can choose the wrong magnetic order, or give one to a crystal that really has none."], "caution": "Some of these results are doubtful; see the notes after them.", "values": {"formation_energy_eV_per_atom": -1.508, "energy_above_hull_meV_per_atom": 4, "band_gap_eV": 0.64, "gap_is_direct": false, "least_direct_gap_eV": 1.09, "density_g_per_cm3": 4.84, "volume_Å3_per_atom": 8.38, "magnetic_order": "antiferromagnetic", "kind_of_order_is_decided_in_this_method": true, "net_moment_μB_per_formula_unit": 0.0, "dimensions_of_bonding": 3, "is_polar": false, "nearest_neighbours_Å": {"Ni–O": 1.9, "Li–O": 2.02}, "neighbours": {"Li": "6 O (2 at 2.02, 2 at 2.08 and 2 at 2.22 Å) [LiO₆ octahedron, uneven bonds, angles 83 to 97°]", "Ni": "6 O (4 at 1.90 and 2 at 2.11 Å) [NiO₆ octahedron, uneven bonds, angles 83 to 97°]", "O": "3 Ni (2 at 1.90 and 1 at 2.11 Å) and 3 Li (1 at 2.02, 1 at 2.08 and 1 at 2.22 Å)"}, "shortest_distances_of_other_pairs_Å": {"Li–Li": 2.85, "Ni–Ni": 2.85, "Li–Ni": 2.86}, "lowest_mixture_of_other_formulas": [{"formula": "Li2NiO3", "space_group": "C2/m", "share_of_atoms": 0.75, "formation_energy_eV_per_atom": -1.604, "structure_is_from": "the Materials Project"}, {"formula": "NiO", "space_group": "Fm-3m", "share_of_atoms": 0.25, "formation_energy_eV_per_atom": -1.234, "structure_is_from": "the Materials Project"}], "energy_above_that_mixture_meV_per_atom": 4}, "measured": ["Measured on LiNiO2 (R-3m): band gap 0.4 eV (powder).", "Measured on LiNiO2 (R-3m): density 4.8 g/cm³.", "Measured on LiNiO2 (layered, R-3m): density 4.7 g/cm³.", "Measured on LiNiO2 (R-3m): formation enthalpy -593.2 kJ/mol, or -1.537 eV/atom (powder, 298 K, high-temperature oxide melt drop solution calorimetry).", "Measured on LiNiO2 (R-3m): formation enthalpy -593.2 kJ/mol (powder, 298 K, high-temperature oxide melt drop solution calorimetry)."], "structure": {"cell": {"a": 4.926, "b": 2.919, "c": 4.887, "beta": 107.5}, "sites": [["Li", "2a", 0, 0, 0], ["Ni", "2d", 0.5, 0, 0.5], ["O", "4e", 0.2758, 0.0506, 0.753]], "relaxed_in": "r²SCAN+U (U = 2.4 eV on Ni)", "before_relaxation": {"source": "a calculated one from the Open Quantum Materials Database", "space_group": "P2_1/c", "cell": {"a": 4.926, "b": 2.899, "c": 4.869, "beta": 107.6}, "sites": [["Li", "2a", 0, 0, 0], ["Ni", "2d", 0.5, 0, 0.5], ["O", "4e", 0.2749, 0.0459, 0.7527]]}}, "notes_on_the_results": {"notes": ["Through its 6 O, Li shares edges with 6 Li and 6 Ni, and corners with 6 Ni. Through its 6 O, Ni shares edges with 6 Li and 6 Ni, and corners with 6 Li.", "Another structure of this formula, one from the Materials Project in space group C2/m, lies 2 meV per atom above the crystal, which counts as a tie, and has nearly the same volume.", "Occupations of the d shells' natural orbitals, out of 1 for each spin, with U = 2.4 eV on Ni: Ni, majority 1.00 × 3, 0.99, 0.60 and minority 1.00 × 2, 0.99, 0.36, 0.24.", "The electrons with a U may settle in several states, and this is the lowest that a search found in this cell."]}, "run_times": {"relaxation_and_ground_state": ["The learned potential PET-OMat, first guess at the structure, which DFT may not use (8 atoms): 11 s on 4 vCPUs (AMD EPYC).", "r²SCAN+U single point, 15 runs: from 9 s (8 atoms, 250 k-points, light settings) to 19 s (8 atoms, 250 k-points, spin-polarised, light settings) on 4 vCPUs (Intel Xeon), summing to 3.4 min.", "r²SCAN+U single point, 9 runs (spin-polarised): from 7 s (16 atoms, 144 k-points, light settings) to 17 s (16 atoms, 5×5×5 k-mesh, light settings) on 16 vCPUs (Intel Xeon), summing to 1.7 min.", "r²SCAN+U search for the lowest filling of the orbitals, 3 runs (spin-polarised, light settings): from 11 s to 20 s (both of those: 8 atoms, 45 k-points) on 4 vCPUs (Intel Xeon), summing to 48 s.", "r²SCAN+U relaxation, 4 runs (spin-polarised): from 9 s (8 atoms, 560 k-points, 2 steps) to 50 s (16 atoms, 300 k-points, 5 steps) on 16 vCPUs (Intel Xeon), summing to 91 s.", "r²SCAN+U single point with band energies, 3 runs (16 atoms, 300 k-points, spin-polarised): from 21 s (bands at 15 k-points) to 41 s (bands at 485 k-points) on 16 vCPUs (Intel Xeon), summing to 87 s.", "Together these used 92 vCPU-minutes."]}}